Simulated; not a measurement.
{"title": "A matched pair for the selective deposition of HfO₂: Hf(NMe₂)₄, with EtOH as the inhibitor, on oxidised W and on HfO₂", "precursor": "Hf(NMe₂)₄ [tetrakis(dimethylamido)hafnium]", "inhibitor": "EtOH [ethanol]", "co-reactant": "H₂O [water]", "series": ["Selective deposition: Hf(NMe₂)₄ [tetrakis(dimethylamido)hafnium], after EtOH [ethanol], on two surfaces. The first is each member in turn, and the second is amorphous HfO₂ with 6.7 OH per nm²", "Selective deposition: Hf(NMe₂)₄ [tetrakis(dimethylamido)hafnium], after each inhibitor, on two surfaces. The first is amorphous WO₃ with 4.1 OH per nm² (a model of tungsten's native oxide), and the second is amorphous HfO₂ with 6.7 OH per nm²"], "method": "Plane-wave PAW DFT, on periodic slabs. Learned potentials quenched any glass and proposed the poses and paths, and r²SCAN+rVV10 refined the lowest, so it gives the structures, bond lengths and charges. The other functionals' energies are single points on those structures, with hybrids only where the slab has a gap. A lower pose or path may exist, and only a few sorts of first reaction were searched. On a layer those were up to three sorts at what is left of the surface, and one attack on the inhibitor.", "known_errors": "Such calculations failed our test of whether they predict a measured selectivity. A kinetic rule, which we fixed beforehand, turned their energies into a call of growth on one surface, on the other, or with no selectivity. It was right for 22 of 50 published cases (44%), where always saying “no selectivity” is right for 25. Of the 25 selective cases it got 6 and had 3 backwards, and it called 9 of the other 25 selective. Where all the functionals agreed it was right for 19 of 38. On 24 further cases it got 11, as does that same guess. This tests the slabs, the energies and that rule together, and says nothing of any one energy's accuracy. The simpler comparisons of rates that are given here weren't tested themselves, and neither they nor the methods' agreement should be read as a forecast of whether or where a film grows. Each surface is one small, ideal patch, which is taken to stay as it is. A rate is that of the most reactive site that was found, however scarce, so a face with few such sites can seem as reactive as one with many. Steps, grain boundaries, dirt, later reactions, the precursor's decomposition in the gas and the growth of nuclei are left out, so a ratio of first steps' rates isn't a film's selectivity. This method's transition states missed our check against measurements: r²SCAN+rVV10 put 18 of 19, mostly of small molecules on silicon and metals, lower against the gas than experiments do, and was off by 0.38 eV on average (76% of their mean size, or 3.7 decades in a rate at 250 °C), and rev-vdW-DF2 by 0.30 eV (59%). A second check judged r²SCAN+rVV10's mean errors by pass marks that we fixed beforehand. Its measurements are mostly of small molecules, and its desorptions mostly of weakly bound ones, near 200 K. The 55 free-energy barriers to desorption from metals were 22% off, mostly too high, which passes, but is no better than guessing one value for all (rev-vdW-DF2 was 30% off, mostly too low, and misses). Without Au and Ag r²SCAN+rVV10's error is 32%, which would miss. The 31 on bare oxides and graphite were 18% off, which passes (rev-vdW-DF2 was 29% off, and misses). The 20 prefactors of desorption were 1.5 decades off, mostly too high, which only just passes, but is no better than guessing one value for all. The 16 free-energy barriers to a first reaction on metals were 26% off, mostly too low, which misses (rev-vdW-DF2 was 26% off, mostly too low, and misses). The 14 free-energy barriers to a layer's decomposition on metals were 51% off, mostly too high, which misses, and is no better than guessing one value for all (rev-vdW-DF2 was 50% off, and misses). The worst was four times too high, in a perfect layer that left its fragments no free site, and 3 more layers gave no value. The 10 chances that a precursor reacts at a collision were 4.2 decades off, too high in 8, which misses, and is no better than guessing one value for all (rev-vdW-DF2 was 4.0 decades off, too high in 8, and misses). About half of those references are our estimates from the dose that saturates a face, whereas the calculation is for its best site. The 12 chances that H₂ or CH₄ reacts at a collision with a metal were 1.6 decades off, too high in 12, which passes (rev-vdW-DF2 was 1.0 decades off, too high in 10, and passes). The 43 full layers' densities were 27% off, which misses. On metals the outcome was right for 42 of 43 molecules that react on heating, and 18 of 27 that leave whole, which misses. Another 5 of its slowest cases hadn't ended. No rate was checked for a precursor of Mo, Ru or Hf, on a native oxide, or for any precursor on a layer.", "definitions": "Energies are electronic ones, in eV, with no zero-point term. A binding energy, a top and a reaction energy count from the surface and the molecule apart, and are negative where they lie lower. A reaction's top is its highest saddle, or what stands in for one, and its products may lie higher still. Its barrier is that top above the whole molecule's bound state, as it's given. No barrier was searched between that state and the gas or a path's start, so the desorption barrier is taken as the binding's size. A reaction's values are those of the site where its path was followed, and its product may lie lower at another. A table of the fastest reaction's rates takes each method's own fastest at each temperature. But on a layer each reaction's way in from the gas was followed too, and gives the top where it's the harder step. A layer's loss counts from the intact layer, with any co-reactant apart. It's that of one of the better-held molecules, so a weaker one may go sooner, and the last ones later. A method that has no value for it is given r²SCAN+rVV10's in the fates. Those and the uptakes are a freshly dosed layer's, before any co-reactant. A star marks what is bound to the surface, and ·H a molecule or ligand that has taken up a hydrogen.", "rates": {"about": "Rates are by transition-state theory, from each named method's energies on r²SCAN+rVV10's structures, with a value for each temperature. The spread is the range of the methods' logarithms. rev-vdW-DF2 and optB88-vdW are close kin, so their agreement shows little. Gases are ideal, with their translation, rigid rotation, symmetry number and spin. Calculated vibrations are r²SCAN+rVV10's harmonic ones, of the whole molecule and of the surface's light atoms that it engages. A small imaginary one counts as real, and any under 50 cm⁻¹ is raised to that. Estimated vibrations come from a rule of ours, which turns a gas's rigid motions into soft vibrations and is fitted to calculated ones, so their prefactors are only typical ones. On 919 calculated states, most of them outside that fit, it misses the free energy's thermal part by 12% on average (about 13-fold in a rate at 280 °C), and by far more with bulky ligands, so it's shifted to match a like calculated state where there is one. For a bulky precursor that is bonded or reacting on an insulator's layer, that shift instead comes from fits of ours to how tightly its structure is held, made on about 4,000 calculated states. With each face left out in turn, they miss those states' thermal part by 5% on average (about threefold in a rate at 250 °C). They're less sure in the most crowded states, and at a top that is no saddle. Every site is taken to cover 0.2 nm², to match the calculated one, to ignore its neighbours and to trap each molecule that strikes it while it's empty. Desorption follows from that by detailed balance. “At once” marks a constant over kT/h, about 10¹³ s⁻¹, where this theory fails and no spread is given. A reaction's rate is how fast an unreacted site is converted for good, if that were its only reaction. A product can fall back until its by-product leaves, or until a further step uses it up, which is assumed to take a second. Only the time that a site spends unreacted is counted, so a rate can exceed that step's. A reaction with no barrier, whose product lies below the bound molecule, is taken straight from the gas, with no wait as that molecule, so its rate is an upper limit. A layer's group that leaves as a molecule counts as lost only once it's in the gas. The rate includes the wait for a molecule, so it can't exceed the collisions, and methods that all reach that limit may still differ on the barrier. Tunnelling, other conformers and a weakly bound molecule's free gliding are left out, so the spread isn't the whole error. These are single steps on an ideal face, and not rates of growth.", "celsius": [150, 250, 350], "pressures_Pa": {"precursor": 10, "inhibitor": 100, "co-reactant": 100}}, "surfaces": {"oxidised W": {"is": "amorphous WO₃ with 4.1 OH per nm² (a model of tungsten's native oxide)", "note": "This is one patch of 1.5 nm² of one glass, whose sites differ from each other and from other patches'. All of its W is W(VI), where a real native oxide has lower oxides and the metal beneath it, which can take or give electrons.", "slab's_band_edges_from_the_vacuum_eV": {"r²SCAN+rVV10": {"highest_filled": -8.19, "lowest_empty": -5.36}, "HSE06-D3(BJ)": {"highest_filled": -8.97, "lowest_empty": -5.14}}}, "HfO₂": {"is": "amorphous HfO₂ with 6.7 OH per nm²", "note": "This is one patch of 1.2 nm² of one glass, whose sites differ from each other and from other patches'.", "slab's_band_edges_from_the_vacuum_eV": {"r²SCAN+rVV10": {"highest_filled": -5.69, "lowest_empty": -1.4}, "HSE06-D3(BJ)": {"highest_filled": -6.39, "lowest_empty": -1.07}}}}, "precursor_on_the_clean_surfaces": {"oxidised W": {"cell": "1.46 nm², 105 atoms before the gas, 1×1 k-points and 540 eV", "doubts": ["Some of these results are doubtful; see the notes after them."], "whole_molecule": {"held_by": "1 bond between its Hf and the face's O and 1 bond between its N and the face's W", "shortest_distances_Å": {"its Hf to the face's O": 2.21, "its N to the face's W": 2.15}, "its_most_stretched_bond": "Hf–N, by 12%", "bader_charge_of_the_bound_molecule_e": 0.33, "binding_energy_eV": {"r²SCAN+rVV10": -1.95, "rev-vdW-DF2": -1.63, "optB88-vdW": -2.04, "HSE06-D3(BJ)": -1.67, "spread": "0.41 eV (21%)"}, "vibrations": "calculated", "desorption": {"log10_rate_constant_per_second": {"r²SCAN+rVV10": [0.3, 4.4, 7.1], "rev-vdW-DF2": [4.1, 7.5, 9.7], "optB88-vdW": [-0.8, 3.5, 6.4], "HSE06-D3(BJ)": [3.7, 7.1]}}}, "fastest_reaction_by_r²SCAN+rVV10_at_250_C": {"equation": "Hf(NMe₂)₄ → HfC₈H₂₄N₄(H₂)*, with what it took from the face in brackets", "doubts": ["Some of these results are doubtful; see the notes after them."], "sort": "a reaction in which the face's O–H bond parts", "bader_charge_of_the_gas's_atoms_at_its_end_e": 0.83, "reaction_energy_eV": {"r²SCAN+rVV10": -3.5, "rev-vdW-DF2": -3.1, "optB88-vdW": -3.56, "HSE06-D3(BJ)": -3.72, "ωB97M-V": -3.63, "spread": "0.62 eV (18%)"}, "vibrations": "calculated", "notes_on_the_results": {"doubts": ["No barrier was found on the path to its product, so its rate is an upper limit."]}}, "other_reactions": [{"equation": "Hf(NMe₂)₄ → Hf(NMe₂)₃* + NMe₂*", "doubts": ["Some of these results are doubtful; see the notes after them."], "r²SCAN+rVV10": {"reaction_energy_eV": -2.1}, "notes_on_the_results": {"doubts": ["At 250 °C its product mostly falls back.", "Another proposed path, which might be lower, came to nothing in DFT."]}}, {"equation": "O–H* + Hf(NMe₂)₄ → O–Hf(NMe₂)₃* + HNMe₂, with further changes of bonds", "doubts": ["Some of these results are doubtful; see the notes after them."], "notes_on_the_results": {"doubts": ["Its top is a constrained structure, and no saddle.", "A neighbouring proton served, and at the path's end its group hasn't got the reacting group's own in return.", "Bonds other than its own changed too, and the energies include that."]}}], "notes_on_the_results": {"doubts": ["D3's coefficients for W switch near these structures, by a step of about 0.13 eV for each such atom, so HSE06-D3(BJ)'s values are less sure."]}}, "HfO₂": {"cell": "1.19 nm², 105 atoms before the gas, 1×1 k-points and 540 eV", "doubts": ["Some of these results are doubtful; see the notes after them."], "whole_molecule": {"held_by": "1 bond between its Hf and the face's O, 1 bond between its N and the face's Hf and 1 hydrogen bond between its N and the face's H", "shortest_distances_Å": {"its Hf to the face's O": 2.13, "its N to the face's Hf": 2.33, "its N to the face's H": 1.88}, "its_most_stretched_bond": "Hf–N, by 11%", "bader_charge_of_the_bound_molecule_e": 0.07, "binding_energy_eV": {"r²SCAN+rVV10": -2.19, "rev-vdW-DF2": -1.83, "optB88-vdW": -2.14, "HSE06-D3(BJ)": -2.18, "ωB97M-V": -2.24, "spread": "0.41 eV (19%)"}, "vibrations": "calculated", "desorption": {"log10_rate_constant_per_second": {"r²SCAN+rVV10": [-2.5, 2.2, 5.5], "rev-vdW-DF2": [1.7, 5.7, 8.3], "optB88-vdW": [-1.9, 2.7, 5.9], "HSE06-D3(BJ)": [-2.4, 2.3, 5.5], "ωB97M-V": [-3.2, 1.7, 5.0], "spread": [4.9, 4.0, 3.3]}}}, "fastest_reaction_by_r²SCAN+rVV10_at_250_C": {"equation": "O–H* + Hf(NMe₂)₄ → O–Hf(NMe₂)₃* + HNMe₂", "doubts": ["Some of these results are doubtful; see the notes after them."], "sort": "exchange of its NMe₂ with the face's O–H", "lengths_at_its_top_Å": {"O–H, parting": 1.1, "H–N, forming": 1.5, "Hf–O, forming": 2.56}, "desorption_barrier_of_the_by_product_eV": {"r²SCAN+rVV10": 1.08, "rev-vdW-DF2": 0.94, "optB88-vdW": 1.08, "HSE06-D3(BJ)": 0.92, "ωB97M-V": 1.17, "spread": "0.25 eV (23%)"}, "vibrations": "calculated and estimated", "notes_on_the_results": {"doubts": ["Another proposed path, which might be lower, came to nothing in DFT."]}}, "other_reactions": [{"equation": "Hf(NMe₂)₄ → HfC₈H₂₄N₄(H)*, with what it took from the face in brackets", "no_result": "DFT followed it, but its top, its product or its rate was unsound, so its values are left out. As calculated it wasn't clearly faster than those that are given, though it might be."}, {"equation": "Hf(NMe₂)₄ → Hf(NMe₂)₃* + NMe₂*", "no_result": "DFT followed it, but its top, its product or its rate was unsound, so its values are left out. As calculated it wasn't clearly faster than those that are given, though it might be."}], "notes_on_the_results": {"doubts": ["The face has rearranged under the bound molecule, in that 1 of its Hf–O bonds parted. The binding includes that, and no barrier to it was searched for."]}}}, "inhibitor_on_the_clean_surfaces": {"oxidised W": {"cell": "1.46 nm², 105 atoms before the gas, 1×1 k-points and 540 eV", "doubts": ["Some of these results are doubtful; see the notes after them."], "whole_molecule": {"held_by": "1 bond between its O and the face's W and 1 hydrogen bond between its H and the face's O", "shortest_distances_Å": {"its O to the face's W": 2.21, "its H to the face's O": 1.6}, "its_most_stretched_bond": "O–H, by 3%", "bader_charge_of_the_bound_molecule_e": 0.09, "binding_energy_eV": {"r²SCAN+rVV10": -1.01, "rev-vdW-DF2": -0.89, "optB88-vdW": -1.01, "HSE06-D3(BJ)": -0.87, "ωB97M-V": -0.88, "spread": "0.14 eV (14%)"}, "vibrations": "calculated", "desorption": {"log10_prefactor_per_second_at_250_C": 17.9, "log10_rate_constant_per_second": {"r²SCAN+rVV10": [7.2, 9.2, 10.6], "rev-vdW-DF2": [8.6, 10.4, 11.6], "optB88-vdW": [7.2, 9.3, 10.7], "HSE06-D3(BJ)": [8.9, 10.6, 11.8], "ωB97M-V": [8.7, 10.5, 11.7], "spread": [1.7, 1.4, 1.2]}}}, "fastest_reaction_by_r²SCAN+rVV10_at_250_C": {"equation": "OH* + EtOH → OEt* + H₂O", "sort": "condensation of its O–H with the face's O–H group", "lengths_at_its_top_Å": {"O–H, parting": 1.18, "H–O, forming": 1.2, "W–O, forming": 2.09}, "desorption_barrier_of_the_by_product_eV": "The products lie under 0.1 eV higher apart than where the path ended, which may be a strained state.", "vibrations": "calculated", "log10_prefactor_per_second_at_250_C": 13.1}, "other_reactions": [{"equation": "EtOH → OEt* + H*, by O–H scission", "r²SCAN+rVV10": {"reaction_energy_eV": -0.66}, "notes_on_the_results": {"doubts": ["At 250 °C its product mostly falls back."]}}], "notes_on_the_results": {"doubts": ["D3's coefficients for W switch near these structures, by a step of about 0.12 eV for each such atom, so HSE06-D3(BJ)'s values are less sure."]}}, "HfO₂": {"cell": "1.19 nm², 105 atoms before the gas, 1×1 k-points and 540 eV", "whole_molecule": {"held_by": "1 bond between its O and the face's Hf and 1 hydrogen bond between its H and the face's O", "shortest_distances_Å": {"its O to the face's Hf": 2.28, "its H to the face's O": 1.73}, "its_most_stretched_bond": "O–H, by 4%", "bader_charge_of_the_bound_molecule_e": 0.01, "binding_energy_eV": {"r²SCAN+rVV10": -1.2, "rev-vdW-DF2": -1.04, "optB88-vdW": -1.2, "HSE06-D3(BJ)": -1.16, "ωB97M-V": -1.21, "spread": "0.17 eV (14%)"}, "vibrations": "calculated", "desorption": {"log10_prefactor_per_second_at_250_C": 17.5, "log10_rate_constant_per_second": {"r²SCAN+rVV10": [4.4, 7.0, 8.6], "rev-vdW-DF2": [6.4, 8.5, 10.0], "optB88-vdW": [4.5, 7.0, 8.7], "HSE06-D3(BJ)": [4.9, 7.3, 9.0], "ωB97M-V": [4.4, 6.9, 8.6], "spread": [2.0, 1.6, 1.4]}}}, "fastest_reaction_by_r²SCAN+rVV10_at_250_C": {"equation": "OH* + EtOH → OEt* + H₂O", "sort": "condensation of its O–H with the face's O–H group", "lengths_at_its_top_Å": {"O–H, parting": 1.18, "H–O, forming": 1.24, "Hf–O, forming": 2.22}, "desorption_barrier_of_the_by_product_eV": {"r²SCAN+rVV10": 0.97, "rev-vdW-DF2": 0.82, "optB88-vdW": 0.91, "HSE06-D3(BJ)": 0.85, "ωB97M-V": 0.98, "spread": "0.16 eV (16%)"}, "vibrations": "calculated", "log10_prefactor_per_second_at_250_C": 13.0}, "other_reactions": [{"equation": "EtOH → OEt* + H*, by O–H scission", "r²SCAN+rVV10": {"reaction_energy_eV": -1.04}, "notes_on_the_results": {"doubts": ["At 250 °C its product mostly falls back."]}}]}}, "inhibitor_layers": {"oxidised W": {"form": "a layer of C₂H₅O from EtOH, held by O–W bonds, in place of some of the face's OH (EtOH + OH* → C₂H₅O* + H₂O)", "doubts": ["Some of these results are doubtful; see the notes after them."], "molecules_in_the_cell": 5, "molecules_per_nm2": 3.4, "height_Å": 2.0, "bonds_to_the_face": {"O–W": {"for_each_molecule": 1.0, "mean_Å": 1.87}}, "hydrogen_bonds": {"the face's O–H to its O": {"for_each_molecule": 0.2, "mean_Å": 1.89}}, "share_of_the_face_hidden_from_above": 0.58, "widest_opening_from_above_Å": 5.7, "widest_opening_with_one_missing_Å": 6.2, "face's_protons_left_in_the_cell": {"O–H": 1}, "energy_of_adding_the_first_eV": {"r²SCAN+rVV10": -0.39, "rev-vdW-DF2": -0.37, "optB88-vdW": -0.46, "HSE06-D3(BJ)": -0.38, "ωB97M-V": -0.39, "spread": "0.09 eV (23%)"}, "loss_by_heat": {"equation": "C₂H₅O* + H* → EtOH", "doubts": ["Some of these results are doubtful; see the notes after them."], "note": "In r²SCAN+rVV10 its top is crossed far faster than this, and the rate is set by the escape of what leaves.", "reaction_energy_with_the_by_product_adsorbed_eV": {"r²SCAN+rVV10": 0.23, "rev-vdW-DF2": 0.18, "optB88-vdW": 0.18, "HSE06-D3(BJ)": 0.23, "ωB97M-V": 0.27, "spread": "0.09 eV (39%)"}, "reaction_energy_with_the_by_product_in_the_gas_eV": {"r²SCAN+rVV10": 2.15, "rev-vdW-DF2": 1.94, "optB88-vdW": 2.16, "HSE06-D3(BJ)": 2.03, "ωB97M-V": 2.2, "spread": "0.26 eV (12%)"}, "vibrations": "calculated", "log10_rate_per_molecule_per_second": {"r²SCAN+rVV10": [-6.0, -1.3, 1.8], "rev-vdW-DF2": [-3.4, 0.8, 3.6], "optB88-vdW": [-6.1, -1.4, 1.7], "HSE06-D3(BJ)": [-4.6, -0.2, 2.8], "ωB97M-V": [-6.6, -1.8, 1.4], "spread": [3.2, 2.6, 2.2]}, "notes_on_the_results": {"doubts": ["D3's coefficients for W switch near these structures, by a step of about 0.13 eV for each such atom, so HSE06-D3(BJ)'s values are less sure.", "The step C₂H₅O* + H* → EtOH uses up a cell's 1 remaining acidic H, so by itself it can take at most 1 of its 5 molecules, and only thins the layer.", "The layer is crowded, in that its weakest molecule gains 0.4 eV less than a lone one in r²SCAN+rVV10. Any one molecule's loss can relieve that, so a fast loss may only thin the layer."]}}, "loss_by_H₂O": {"equation": "C₂H₅O* + H₂O → EtOH + OH*", "doubts": ["Some of these results are doubtful; see the notes after them."], "reaction_energy_with_the_by_product_in_the_gas_eV": {"r²SCAN+rVV10": 0.33, "rev-vdW-DF2": 0.34, "optB88-vdW": 0.44, "HSE06-D3(BJ)": 0.35, "ωB97M-V": 0.34, "spread": "0.11 eV (33%)"}, "the_same_with_the_product_settled_to_a_lower_form_which_the_rates_do_not_use_eV": {"r²SCAN+rVV10": 0.12, "rev-vdW-DF2": 0.11, "optB88-vdW": 0.22, "HSE06-D3(BJ)": 0.26, "ωB97M-V": 0.2, "spread": "0.15 eV (125%)"}, "vibrations": "calculated", "log10_rate_per_molecule_per_second": {"r²SCAN+rVV10": [-6.2, -4.2, -2.8], "rev-vdW-DF2": [-6.7, -4.6, -3.2], "optB88-vdW": [-6.4, -4.4, -3.0], "HSE06-D3(BJ)": [-10.8, -8.0, -6.0], "ωB97M-V": [-8.3, -5.9, -4.3], "spread": [4.6, 3.8, 3.2]}, "notes_on_the_results": {"doubts": ["Another proposed path, which might be lower, came to nothing in DFT.", "A path with a saddle 0.22 eV lower was passed over, for its poorer product or its other stages.", "D3's coefficients for W switch near these structures, by a step of about 0.13 eV for each such atom, so HSE06-D3(BJ)'s values are less sure.", "The layer is crowded, in that its weakest molecule gains 0.4 eV less than a lone one in r²SCAN+rVV10. Any one molecule's loss can relieve that, so a fast loss may only thin the layer."]}}, "notes_on_the_results": {"doubts": ["By r²SCAN+rVV10 this form wouldn't be taken up in 100 s at 100 Pa and then stay for a second, between 100 and 300 °C, so the layer may not form.", "The layer that we call full hides 58% of the face, not counting the face's own groups, and has an opening 5.7 Å wide. Molecules in another form might fill that.", "D3's coefficients for W switch near these structures, by a step of about 0.13 eV for each such atom, so HSE06-D3(BJ)'s values are less sure."]}}, "HfO₂": {"form": "a layer of C₂H₅O from EtOH, held by O–Hf bonds, in place of some of the face's OH (EtOH + OH* → C₂H₅O* + H₂O)", "molecules_in_the_cell": 7, "molecules_per_nm2": 5.9, "height_Å": 2.4, "bonds_to_the_face": {"O–Hf": {"for_each_molecule": 1.7, "mean_Å": 2.14}}, "share_of_the_face_hidden_from_above": 0.85, "widest_opening_from_above_Å": 3.0, "widest_opening_with_one_missing_Å": 3.3, "face's_protons_left_in_the_cell": {"O–H": 1}, "energy_of_adding_the_first_eV": {"r²SCAN+rVV10": -0.16, "rev-vdW-DF2": -0.15, "optB88-vdW": -0.19, "HSE06-D3(BJ)": -0.18, "ωB97M-V": -0.16, "spread": "0.04 eV (25%)"}, "loss_by_heat": {"equation": "C₂H₅O* + H* → EtOH", "reaction_energy_with_the_by_product_in_the_gas_eV": {"r²SCAN+rVV10": 1.13, "rev-vdW-DF2": 0.88, "optB88-vdW": 1.02, "HSE06-D3(BJ)": 1.08, "ωB97M-V": 1.12, "spread": "0.25 eV (22%)"}, "vibrations": "calculated", "log10_rate_per_molecule_per_second": {"r²SCAN+rVV10": [5.6, 8.0, 9.4], "rev-vdW-DF2": [8.4, 9.7, 10.4], "optB88-vdW": [6.9, 8.9, 10.0], "HSE06-D3(BJ)": [6.2, 8.4], "ωB97M-V": [5.7, 7.9]}, "notes_on_the_results": {"doubts": ["The step C₂H₅O* + H* → EtOH uses up a cell's 1 remaining acidic H, so by itself it can take at most 1 of its 7 molecules, and only thins the layer."]}}, "loss_by_H₂O": {"equation": "C₂H₅O* + H₂O → EtOH + OH*", "reaction_energy_with_the_by_product_in_the_gas_eV": {"r²SCAN+rVV10": 0.16, "rev-vdW-DF2": 0.16, "optB88-vdW": 0.26, "HSE06-D3(BJ)": 0.21, "ωB97M-V": 0.21, "spread": "0.10 eV (62%)"}, "vibrations": "calculated", "log10_rate_per_molecule_per_second": {"r²SCAN+rVV10": [3.8, 5.2, 5.0], "rev-vdW-DF2": [4.8, 4.5, 4.1], "optB88-vdW": [3.3, 4.5, 4.5], "HSE06-D3(BJ)": [4.3, 4.2, 3.9], "ωB97M-V": [3.2, 4.5]}}}}, "precursor_on_a_full_layer": {"oxidised W": "It wasn't calculated, since this layer isn't shown to stay at any of these temperatures, by any of the methods."}, "precursor_on_a_layer_with_one_molecule_missing": {"oxidised W": "It wasn't calculated, since this layer isn't shown to stay at any of these temperatures, by any of the methods."}, "comparison": {"about": "These are calculated steps on ideal slabs, and no forecast of whether or where a film grows, even where the methods agree. A rule that we built on such steps called 22 of 50 published cases of selective deposition rightly (44%), where always saying “no selectivity” gets 25. What follows comes from the same states as the rates above. The precursor's uptake is how often an empty site gains it for at least a second. Where the bound molecule stays that long, every collision is assumed to count, less any that a calculated saddle before that state turns back. Otherwise it's the collisions times the chance of its likeliest reaction that leaves its central atom there. It has a range where a product can fall back or carry that atom off, or where the whole molecule, if it ignored its neighbours, would fill most sites but leaves within a second, as the further step that uses that state up takes a second or no time. Where r²SCAN+rVV10 has a by-product leave within that second, its calculated exit is the further step, and gives no range. By our own criterion the inhibitor stays where a lone molecule takes the layer's form within 100 s at 100 Pa, and then can't return to the gas within a second. A form that loses an H to a metal, or an acidic one to a bare metallic nitride's N or a metal's adsorbed O (whose hop to the metal is assumed), stays instead unless it's over 0.2 eV uphill in free energy, with that H adsorbed or gone as H₂ at 0.1 Pa, and always where we lack the H's energy. The layer is then taken to be complete, unless heat removes one of its molecules, or takes one over the top of a scission on a metal (other than a β hydrogen's), within a second, which may only thin it, and the precursor then has no rate. Nor has it where a form that wouldn't last crosses such a top, or loses one of two fragments other than H, sooner than it returns to the gas. Otherwise, where no form stays the surface is taken to be clean, though a few molecules may still break there, and where only another form does, whose layer wasn't calculated, the precursor has no rate. A layer is full by our own cut-off on what a further molecule gains, and a missing molecule's site is as it was before the inhibitor came. Further bonds, cross-links and reactions of a molecule's leftover ligands are left out, and only a few sorts of loss were searched. A form that has given off a by-product is assumed not to return, though on a hydroxylated oxide it might, by taking a neighbouring OH's proton.", "the_inhibitor's_fate": {"oxidised W": {"r²SCAN+rVV10": ["reacts too slowly to stay", "reacts too slowly to stay", "reacts too slowly to stay"], "rev-vdW-DF2": ["reacts too slowly to stay", "reacts too slowly to stay", "reacts too slowly to stay"], "optB88-vdW": ["reacts too slowly to stay", "reacts too slowly to stay", "reacts too slowly to stay"], "HSE06-D3(BJ)": ["reacts too slowly to stay", "reacts too slowly to stay", "reacts too slowly to stay"], "ωB97M-V": ["reacts too slowly to stay", "reacts too slowly to stay", "reacts too slowly to stay"]}, "HfO₂": {"r²SCAN+rVV10": ["is thinned by heat", "is thinned by heat", "is thinned by heat"], "rev-vdW-DF2": ["is thinned by heat", "is thinned by heat", "is thinned by heat"], "optB88-vdW": ["is thinned by heat", "is thinned by heat", "is thinned by heat"], "HSE06-D3(BJ)": ["is thinned by heat", "is thinned by heat", "is thinned by heat"], "ωB97M-V": ["is thinned by heat", "is thinned by heat", "is thinned by heat"]}}, "log10_of_the_precursor's_uptake_on_oxidised W_over_that_on_HfO₂": {"without the inhibitor": {"r²SCAN+rVV10": [0.0, 0.0, 0.0], "rev-vdW-DF2": [0.0, 0.0, -0.2], "optB88-vdW": [0.0, 0.0, 0.0], "HSE06-D3(BJ)": [0.0, 0.0, 0.0], "spread": [0.0, 0.0, 0.2]}}, "at_250_C": {"the inhibitor": "By r²SCAN+rVV10, on oxidised W the inhibitor reacts too slowly to stay, and on HfO₂ it is thinned by heat. On oxidised W the inhibitor would react in about 10^3.5 s, so a longer dose or a slightly lower barrier would leave some of it. On HfO₂ heat removes a better-held molecule of the layer in about 10^-8 s (C₂H₅O* + H* → EtOH, +1.1 eV), but that uses up the acidic H, and so only thins it. What that leaves can differ from the calculated gap. On HfO₂ H₂O removes a better-held molecule of the layer in about 10^-5 s (C₂H₅O* + H₂O → EtOH + OH*, +0.2 eV). What that leaves can differ from the calculated gap.", "without the inhibitor": "By r²SCAN+rVV10, on oxidised W the precursor is taken up by reacting (Hf(NMe₂)₄ → HfC₈H₂₄N₄(H₂)*, with what it took from the face in brackets), at about 10^4 s⁻¹. On oxidised W DFT didn't search for a barrier on the way to that path's start, so the rate may be too high. On HfO₂ the precursor is taken up by reacting (O–H* + Hf(NMe₂)₄ → O–Hf(NMe₂)₃* + HNMe₂), at about 10^4 s⁻¹. Its calculated uptake is within tenfold on the two by all 4 methods. It's over 1 s⁻¹ on both by all 4 methods."}}, "run_times": {"about": "Measured hours of all the calculations that this pair draws on, most of which other records share. A card is a GPU.", "programs": ["dft", "dft", "PET-MAD-S 1.6.0", "simple-dftd3 1.7"], "r²SCAN+rVV10": {"core_hours": 931.97}, "rev-vdW-DF2": {"core_hours": 43.46}, "optB88-vdW": {"core_hours": 37.03}, "HSE06-D3(BJ)": {"core_hours": 141.66, "card_hours": 0.38}, "ωB97M-V": {"core_hours": 426.09, "card_hours": 0.7}, "searches, and other runs": {"core_hours": 667.56, "card_hours": 0.42}}}